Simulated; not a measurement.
{"formula": "La6As2P3S", "space_group": "C2/m", "property": "electric field gradients and quadrupole couplings", "method": {"name": "r²SCAN+rVV10", "program": "dft", "known_error": "In our tests on 74 crystals, 83 quadrupole couplings of various elements lay typically 10% from the measured ones, and within 25% four times in five, though small ones can be far off."}, "notes": ["The gradients are for atoms at rest. Vzz is the tensor's principal value of largest size. A coupling is the size of eQVzz/h, for the isotope's tabulated quadrupole moment Q (Stone, IAEA, INDC(NDS)-0833, 2021). A site's number counts its element's sites in the structure's order."], "caution": "Some of these results are doubtful; see the notes after them.", "structure": {"cell": {"a": 18.688, "b": 4.287, "c": 8.576, "beta": 103.34}, "sites": [["La", "4i", 0.1657, 0, 0.0862], ["La", "4i", 0.1677, 0, 0.5798], ["La", "4i", 0.4984, 0, 0.7536], ["As", "4i", 0.3348, 0, 0.1694], ["P", "2a", 0, 0, 0], ["P", "4i", 0.3341, 0, 0.6656], ["S", "2c", 0, 0, 0.5]], "relaxed_in": "r²SCAN+rVV10", "starting_structure": "a calculated one from the Alexandria database"}, "values": {"sites": {"La1": {"Vzz_1e21_V_per_m2": 0.31, "asymmetry": 0.7, "isotope": "139La", "quadrupole_coupling_size_MHz": 1.54, "highest_NQR_line_MHz": 0.313}, "La2": {"Vzz_1e21_V_per_m2": 5.67, "asymmetry": 0.05, "isotope": "139La", "quadrupole_coupling_size_MHz": 28.2, "highest_NQR_line_MHz": 6.05}, "La3": {"Vzz_1e21_V_per_m2": -6.17, "asymmetry": 0.09, "isotope": "139La", "quadrupole_coupling_size_MHz": 30.7, "highest_NQR_line_MHz": 6.58}, "As": {"Vzz_1e21_V_per_m2": 0.6, "asymmetry": 0.05, "Vzz_axis": "at 29° to its shortest bond (to La)", "isotope": "75As", "quadrupole_coupling_size_MHz": 4.52, "highest_NQR_line_MHz": 2.26}, "P1": {"Vzz_1e21_V_per_m2": 0.26, "asymmetry": 0.43}, "P2": {"Vzz_1e21_V_per_m2": -0.19, "asymmetry": 0.84}, "S": {"Vzz_1e21_V_per_m2": -0.6, "asymmetry": 0.7, "isotope": "33S", "quadrupole_coupling_size_MHz": 1.0, "highest_NQR_line_MHz": 0.54}}}, "ground_state": {"method": "r²SCAN+rVV10", "program": "dft", "energy_above_hull_meV_per_atom": 6, "magnetic_order": "none"}, "notes_on_the_results": {"notes": ["At As, a coarser mesh of k-points changes the gradient by 10%.", "By Löwdin's projections, As's p orbital along the axis of Vzz holds 1.32 electrons, and the two across it 1.32 each on average. These counts move charge from anions to cations, so they compare only between sites with like neighbours, and to about 0.03 electron. In our tests an imbalance of under 0.2 electron followed the gradient poorly.", "At La1, La2, La3, P1, P2 and S, a coarser mesh of k-points may change the gradient by up to a quarter, or by 0.04 × 10²¹ V/m² where it is small.", "Where the asymmetry is near 1, Vzz's sign and axis say little."]}, "run_times": {"this_property": ["r²SCAN+rVV10 single point with electric field gradients, 2 runs (12 atoms): 11 s (288 k-points) and 30 s (600 k-points) on 16 vCPUs (AMD EPYC).", "r²SCAN+rVV10 single point (12 atoms, 288 k-points): 24 s on 16 vCPUs (AMD EPYC).", "Together these used 17 vCPU-minutes."]}}